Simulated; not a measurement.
{"formula": "Ti2GeSi3", "space_group": "C222_1", "property": "shifts of the vibrations at Γ with pressure", "method": {"name": "harmonic modes at Γ, from force constants by perturbation theory in r²SCAN, in cells with 2% less and more volume, with the shape and atoms relaxed", "program": "The DFT code, with our own scripts for the modes and their slopes", "known_error": "In our only test on a metal, Sb, the slope was nearly twice the measured one, while in 14 insulators without moments, half of 62 measured slopes, all under 10 cm⁻¹ per GPa, were met within 0.4."}, "notes": ["A Grüneisen parameter is −d ln ν/d ln V, and a slope is that times the frequency over the bulk modulus, both at zero pressure and 0 K.", "In our tests, two codes' Grüneisen parameters differed by up to 0.15 for lines above 170 cm⁻¹, and mostly by up to 0.4 for those from 90 to 150, and none under 90 was compared. For a line near 90 cm⁻¹ that pressure softens fast, they were −5.9 and −4.4.", "The k-points can move a metal's low modes far: in our tests a denser mesh raised one by half in one metal, and made a large imaginary one real in another."], "caution": "Some of these results are doubtful; see the notes after them.", "structure": {"cell": {"a": 4.843, "b": 8.335, "c": 8.581}, "sites": [["Ti", "4a", 0.2472, 0, 0], ["Ti", "4b", 0, 0.751, 0.25], ["Ge", "4b", 0, 0.4146, 0.25], ["Si", "4b", 0, 0.0873, 0.25], ["Si", "8c", 0.244, 0.1638, 0.4968]], "relaxed_in": "r²SCAN", "starting_structure": "an ordered model of a disordered alloy, made by putting other elements into a structure from the Materials Project or the Crystallography Open Database and relaxing it with the learned potential PET-OMat"}, "values": {"highest_mode_slope_cm-1_per_GPa": 4.7, "highest_mode_gruneisen_parameter": 1.56, "least_gruneisen_parameter_of_modes_from_50_cm-1": 0.3, "modes": [{"frequency_cm-1": 103, "symmetry": "A", "allowed_in": "Raman", "gruneisen_parameter": 0.4, "slope_cm-1_per_GPa": 0.3, "kinetic_energy_and_motion": "Ge 60%, Ti 22%, Si 18%"}, {"frequency_cm-1": 118, "symmetry": "B1", "allowed_in": "Raman and infrared", "gruneisen_parameter": 0.3, "slope_cm-1_per_GPa": 0.2, "kinetic_energy_and_motion": "Si 40%, Ti 32%, Ge 28%"}, {"frequency_cm-1": 147, "symmetry": "B3", "allowed_in": "Raman and infrared", "gruneisen_parameter": 1.7, "slope_cm-1_per_GPa": 1.8, "kinetic_energy_and_motion": "Ge 66%, Si 19%"}, {"frequency_cm-1": 163, "symmetry": "B1", "allowed_in": "Raman and infrared", "gruneisen_parameter": 1.6, "slope_cm-1_per_GPa": 1.9, "kinetic_energy_and_motion": "Ge 63%, Si 20%, Ti 17%"}, {"frequency_cm-1": 164, "symmetry": "B2", "allowed_in": "Raman and infrared", "gruneisen_parameter": 1.5, "slope_cm-1_per_GPa": 1.7, "kinetic_energy_and_motion": "Ge 57%, Si 25%, Ti 18%"}, {"frequency_cm-1": 187, "symmetry": "B1", "allowed_in": "Raman and infrared", "gruneisen_parameter": 1.16, "slope_cm-1_per_GPa": 1.6, "kinetic_energy_and_motion": "Ti 41%, Ge 30%, Si 28%"}, {"frequency_cm-1": 198, "symmetry": "A", "allowed_in": "Raman", "gruneisen_parameter": 1.7, "slope_cm-1_per_GPa": 2.4, "kinetic_energy_and_motion": "Si 52%, Ge 25%, Ti 23%"}, {"frequency_cm-1": 200, "symmetry": "B3", "allowed_in": "Raman and infrared", "gruneisen_parameter": 2.29, "slope_cm-1_per_GPa": 3.3, "kinetic_energy_and_motion": "Si 82%, Ge 18%"}, {"frequency_cm-1": 212, "symmetry": "B2", "allowed_in": "Raman and infrared", "gruneisen_parameter": 1.77, "slope_cm-1_per_GPa": 2.7, "kinetic_energy_and_motion": "Si 75%, Ti 20%"}, {"frequency_cm-1": 224, "symmetry": "B1", "allowed_in": "Raman and infrared", "gruneisen_parameter": 1.74, "slope_cm-1_per_GPa": 2.8, "kinetic_energy_and_motion": "Si 81%, Ti 18%"}, {"frequency_cm-1": 224, "symmetry": "B3", "allowed_in": "Raman and infrared", "gruneisen_parameter": 1.8, "slope_cm-1_per_GPa": 2.9, "kinetic_energy_and_motion": "Si 48%, Ge 44%"}, {"frequency_cm-1": 230, "symmetry": "A", "allowed_in": "Raman", "gruneisen_parameter": 1.72, "slope_cm-1_per_GPa": 2.8, "kinetic_energy_and_motion": "Si 62%, Ti 33%"}, {"frequency_cm-1": 242, "symmetry": "B1", "allowed_in": "Raman and infrared", "gruneisen_parameter": 1.57, "slope_cm-1_per_GPa": 2.7, "kinetic_energy_and_motion": "Si 56%, Ti 29%"}, {"frequency_cm-1": 246, "symmetry": "B2", "allowed_in": "Raman and infrared", "gruneisen_parameter": 2.41, "slope_cm-1_per_GPa": 4.3, "kinetic_energy_and_motion": "Ti 72%, Si 24%; stretches Ti–Si"}, {"frequency_cm-1": 248, "symmetry": "B3", "allowed_in": "Raman and infrared", "gruneisen_parameter": 1.7, "slope_cm-1_per_GPa": 3.0, "kinetic_energy_and_motion": "Si 47%, Ti 37%, Ge 16%"}, {"frequency_cm-1": 249, "symmetry": "A", "allowed_in": "Raman", "gruneisen_parameter": 2.12, "slope_cm-1_per_GPa": 3.8, "kinetic_energy_and_motion": "Si 60%, Ti 36%"}, {"frequency_cm-1": 281, "symmetry": "A", "allowed_in": "Raman", "gruneisen_parameter": 1.95, "slope_cm-1_per_GPa": 3.9, "kinetic_energy_and_motion": "Si 88%; stretches Ti–Si"}, {"frequency_cm-1": 286, "symmetry": "B3", "allowed_in": "Raman and infrared", "gruneisen_parameter": 1.53, "slope_cm-1_per_GPa": 3.2, "kinetic_energy_and_motion": "Ti 57%, Si 33%"}, {"frequency_cm-1": 288, "symmetry": "B2", "allowed_in": "Raman and infrared", "gruneisen_parameter": 1.73, "slope_cm-1_per_GPa": 3.6, "kinetic_energy_and_motion": "Ti 52%, Si 46%; stretches Ti–Si"}, {"frequency_cm-1": 288, "symmetry": "B1", "allowed_in": "Raman and infrared", "gruneisen_parameter": 1.69, "slope_cm-1_per_GPa": 3.5, "kinetic_energy_and_motion": "Ti 70%, Si 20%"}, {"frequency_cm-1": 296, "symmetry": "B3", "allowed_in": "Raman and infrared", "gruneisen_parameter": 1.59, "slope_cm-1_per_GPa": 3.4, "kinetic_energy_and_motion": "Ti 44%, Si 42%; stretches Ti–Si"}, {"frequency_cm-1": 298, "symmetry": "B1", "allowed_in": "Raman and infrared", "gruneisen_parameter": 1.88, "slope_cm-1_per_GPa": 4.0, "kinetic_energy_and_motion": "Ti 59%, Si 26%; stretches Ti–Si"}, {"frequency_cm-1": 298, "symmetry": "B2", "allowed_in": "Raman and infrared", "gruneisen_parameter": 1.62, "slope_cm-1_per_GPa": 3.5, "kinetic_energy_and_motion": "Si 54%, Ti 45%; stretches Si–Si and Ti–Si"}, {"frequency_cm-1": 301, "symmetry": "A", "allowed_in": "Raman", "gruneisen_parameter": 1.81, "slope_cm-1_per_GPa": 3.9, "kinetic_energy_and_motion": "Ti 63%, Si 37%; stretches Ti–Si"}, {"frequency_cm-1": 314, "symmetry": "B3", "allowed_in": "Raman and infrared", "gruneisen_parameter": 1.58, "slope_cm-1_per_GPa": 3.6, "kinetic_energy_and_motion": "Ti 50%, Si 47%; stretches Ti–Si"}, {"frequency_cm-1": 324, "symmetry": "B2", "allowed_in": "Raman and infrared", "gruneisen_parameter": 1.57, "slope_cm-1_per_GPa": 3.7, "kinetic_energy_and_motion": "Ti 55%, Si 43%"}, {"frequency_cm-1": 326, "symmetry": "B1", "allowed_in": "Raman and infrared", "gruneisen_parameter": 1.75, "slope_cm-1_per_GPa": 4.1, "kinetic_energy_and_motion": "Si 70%, Ti 26%; stretches Si–Si and Ti–Si"}, {"frequency_cm-1": 345, "symmetry": "A", "allowed_in": "Raman", "gruneisen_parameter": 1.48, "slope_cm-1_per_GPa": 3.7, "kinetic_energy_and_motion": "Si 83%, Ti 17%; stretches Ti–Si"}, {"frequency_cm-1": 363, "symmetry": "B2", "allowed_in": "Raman and infrared", "gruneisen_parameter": 1.33, "slope_cm-1_per_GPa": 3.5, "kinetic_energy_and_motion": "Si 99%; stretches Ti–Si"}, {"frequency_cm-1": 363, "symmetry": "B3", "allowed_in": "Raman and infrared", "gruneisen_parameter": 1.5, "slope_cm-1_per_GPa": 3.9, "kinetic_energy_and_motion": "Si 69%, Ti 30%; stretches Ti–Si"}, {"frequency_cm-1": 382, "symmetry": "B3", "allowed_in": "Raman and infrared", "gruneisen_parameter": 1.47, "slope_cm-1_per_GPa": 4.0, "kinetic_energy_and_motion": "Si 80%, Ti 20%; stretches Ti–Si and Si–Si"}, {"frequency_cm-1": 387, "symmetry": "B1", "allowed_in": "Raman and infrared", "gruneisen_parameter": 1.56, "slope_cm-1_per_GPa": 4.3, "kinetic_energy_and_motion": "Si 56%, Ti 42%; stretches Ti–Si"}, {"frequency_cm-1": 416, "symmetry": "B1", "allowed_in": "Raman and infrared", "gruneisen_parameter": 1.56, "slope_cm-1_per_GPa": 4.7, "kinetic_energy_and_motion": "Si 70%, Ti 27%; stretches Ti–Si"}], "bulk_modulus_GPa": 139, "percent_change_of_axes_for_1_percent_of_volume": {"a": 0.35, "b": 0.41, "c": 0.25}}, "ground_state": {"method": "r²SCAN", "program": "dft", "energy_above_hull_meV_per_atom": 65, "magnetic_order": "none"}, "notes_on_the_results": {"notes": ["If it's really a metal, free electrons largely hide the infrared lines.", "A separate calculation of its harmonic spectrum, by frozen waves, found no imaginary mode at its own wavevectors."]}, "run_times": {"this_property": ["r²SCAN relaxation in a fixed cell, 6 runs (12 atoms, 500 k-points): from 20 s (1 step) to 39 s (4 steps) on 16 vCPUs (AMD EPYC), summing to 3.1 min.", "r²SCAN DFPT Γ-point phonons with their ground state, 3 runs (12 atoms, 500 k-points): 17 to 20 min each on 16 vCPUs (AMD EPYC), summing to 55 min.", "Together these used 16 vCPU-hours."]}}